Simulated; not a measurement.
{"material": "amorphous SiO₂/largely crystalline HfO₂ with an oxide layer of 50% Tb and 50% W", "family": "dipole layers between amorphous silica and largely crystalline hafnia", "design": {"dopant": "W", "codopant": "Tb", "share": 50}, "added_cations_1e14_per_cm2": {"Tb": 3.63, "W": 3.63}, "method": "Learned potentials made this structure. NEP89 quenched the two films, and PET-MAD relaxed them, and then, with every mass set to 25 u, melted the middle of the stack at 5000 K, held it at 3200 K for 4.5 ps, cooled it to 1400 K in 9 ps and then to 100 K, and relaxed it. r²SCAN in our DFT code at 500 eV (PAW, Γ point, dipole correction) then relaxed it for up to 12 steps, towards 0.12 eV/Å. Atoms tagged 0 stayed where the potentials put them, and those tagged 2 moved as one body. The undoped stacks' and crystalline oxides' values were calculated beforehand in our DFT code, with the same PAW files. A threshold shift is the vacuum step of a blank, which is the same stack with a layer of HfO₂, less this stack's. The learned potential is poor for open 4f shells, so it melted Y in place of Tb, and only the DFT relaxation tells the two apart. There Tb is trivalent, with its 4f electrons held in the core, so their levels are left out of the gap.", "check_against_measurements": "This method missed its check: for six elements, differences between mean shifts were 0.32 V off, where 0.25 was allowed and predicting no change gives 0.44. That supports a large change's direction, and not its size. The other quantities are unchecked. No measured shift was compared for Tb. No measured shift was compared for W.", "limits": "There is no silicon channel, gate metal or fixed charge, and the layer was put at the interface by hand. The potentials have no explicit long-range electrostatics. PET-MAD's energies favour large dipoles more than r²SCAN's do, so it probably exaggerates differences between layers. The slab's free faces can set its gap. The melt's height is fixed by an assumed volume for each oxide, which the added thickness mostly repeats.", "note": "This is one small glass. Its step scatters from glass to glass by 0.6 to 1.2 V, depending on the layer, so only the mean of many is a prediction. A state's shares are as our DFT code divides it among the atoms, and another division would give other shares.", "caution": "Some of these results are doubtful; see the notes after them.", "zero_of_the_shifts": "The blank only adds HfO₂ to HfO₂, which should shift nothing, yet its vacuum step lies 0.26 ± 0.05 V from that of the stack with no layer, for an unknown cause. So the zero of these shifts is unsure by about that much, and those from the blank were mostly more negative than the measured ones. This layer's mean shift is negative from the blank and positive from the stack with no layer, so the calculation doesn't show which way it moves a threshold.", "threshold_shift_of_all_cells_V": {"mean": -0.208, "standard_error": 0.063, "cells": 125, "mean_from_the_stack_with_no_layer": 0.048}, "r2SCAN": {"vacuum_step_hafnia_less_silica_eV": -2.181, "slab_gap_eV": 2.104, "highest_filled_state_shares": {"O": 0.95, "Si": 0.03, "Hf": 0.0, "Tb": 0.01, "W": 0.01}, "lowest_empty_state_shares": {"O": 0.4, "Si": 0.01, "Hf": 0.02, "Tb": 0.01, "W": 0.57}, "threshold_shift_V": 0.504, "largest_force_left_eV_per_angstrom": 0.105, "dopants": {"Tb": {"effective_coordination_number": 4.86, "oxygen_bond_angstrom": 2.256, "share_of_its_oxygens_on_Si": 0.29, "share_of_its_oxygens_on_Hf": 0.52}, "W": {"effective_coordination_number": 4.43, "oxygen_bond_angstrom": 1.831, "share_of_its_oxygens_on_Si": 0.06, "share_of_its_oxygens_on_Hf": 0.61}}, "Si_O_Si_bridges": 45, "oxygens_on_one_Si": 6, "O_O_bonds": 0}, "structure_from_the_learned_potentials": {"cell_angstrom": [10.5, 10.5, 30.0], "elements": "O O O O Si O O Si Si Si O O Si O O O O Si Si O O O O O Si Si O Si O O O O O Si Si Si O Si Si Si Si O O O O O O Si O O O O O O O O O O Si Si Si O O Si O O Si O O O Si O O O Hf O O Hf O O O Hf O O Hf O Hf Hf O O O O Hf Hf Hf O O O Hf Hf O O O O O O O Hf Hf Hf Hf O O Hf Hf O O O O Hf O O Hf Hf O Hf O Hf O O O Hf O O O O O O Hf O O O O O O O O O O Tb O O O Tb O W O W O Tb O O Tb O W O O O O W", "tags": "01001011111001110110111010011010100000000111001001101010000100000110111021211212122221222112111221122222221111111222111112112112121212122222121111111111111111111111111111", "positions_angstrom": [[6.782, 2.084, 7.448], [3.146, 5.819, 12.09], [2.41, 1.189, 8.245], [6.141, 0.869, 5.208], [10.272, 3.629, 13.631], [6.708, 7.78, 6.477], [4.798, 7.852, 11.984], [0.163, 9.516, 11.478], [10.226, 5.014, 9.719], [6.554, 7.507, 12.137], [2.59, 3.22, 11.904], [4.824, 8.987, 5.329], [7.979, 6.825, 6.895], [5.108, 2.362, 11.92], [4.679, 6.081, 9.904], [1.146, 5.059, 10.538], [10.348, 5.186, 8.13], [2.289, 0.329, 9.677], [8.673, 7.582, 9.867], [9.706, 1.882, 7.851], [1.021, 0.218, 10.687], [9.732, 8.677, 10.387], [9.244, 6.135, 10.322], [5.014, 4.557, 7.645], [6.414, 1.483, 11.43], [10.426, 5.354, 6.515], [1.465, 5.712, 6.063], [9.112, 2.459, 11.011], [2.342, 9.294, 9.138], [2.702, 5.34, 8.341], [9.57, 3.59, 9.982], [10.083, 3.88, 5.958], [9.982, 2.672, 12.367], [9.359, 0.531, 8.685], [7.016, 2.098, 5.835], [4.957, 0.007, 5.936], [5.346, 5.989, 5.387], [6.513, 0.741, 8.305], [1.21, 9.049, 7.969], [5.143, 7.518, 5.996], [9.977, 2.309, 6.304], [7.261, 7.79, 10.692], [9.698, 10.159, 12.559], [7.572, 2.631, 11.406], [9.336, 6.486, 6.019], [7.905, 10.429, 8.324], [3.416, 1.02, 10.582], [2.366, 6.455, 7.214], [0.948, 1.643, 5.969], [2.078, 7.581, 15.58], [6.128, 1.054, 9.851], [7.331, 5.355, 7.084], [1.26, 8.456, 12.067], [8.602, 1.874, 5.495], [4.008, 3.545, 9.81], [1.222, 7.476, 7.759], [6.362, 3.542, 5.435], [3.753, 7.246, 6.86], [2.174, 0.802, 6.649], [4.623, 6.258, 11.492], [5.979, 4.816, 6.365], [10.334, 9.829, 8.244], [5.356, 10.391, 7.534], [4.13, 4.898, 8.962], [1.809, 9.721, 6.621], [6.067, 5.88, 12.147], [3.782, 2.518, 11.045], [3.577, 0.885, 5.829], [9.234, 1.057, 10.207], [0.273, 2.767, 14.871], [1.903, 4.677, 11.904], [8.545, 7.534, 8.214], [7.675, 5.521, 22.965], [9.538, 3.966, 20.058], [2.423, 6.64, 23.262], [2.46, 6.88, 21.179], [7.452, 9.888, 19.183], [9.425, 1.389, 23.263], [1.936, 8.968, 19.81], [7.672, 8.047, 22.773], [8.965, 3.666, 16.76], [4.173, 4.056, 24.362], [4.165, 2.8, 22.779], [5.923, 8.013, 24.725], [2.422, 1.391, 23.263], [2.611, 6.228, 17.894], [5.925, 6.639, 23.257], [4.172, 9.306, 24.36], [2.426, 5.206, 24.792], [10.393, 6.595, 18.929], [8.935, 4.433, 14.187], [0.67, 8.047, 22.776], [8.037, 8.968, 20.74], [8.463, 5.665, 19.607], [0.358, 2.506, 16.826], [5.926, 5.205, 24.785], [0.671, 2.797, 22.781], [7.838, 5.994, 17.532], [3.953, 1.221, 17.034], [5.924, 1.389, 23.262], [9.424, 2.762, 24.733], [2.421, 8.013, 24.731], [5.923, 10.453, 24.788], [2.424, 10.455, 24.789], [4.173, 0.274, 22.97], [7.673, 2.797, 22.778], [3.795, 4.96, 14.648], [0.749, 6.52, 17.124], [7.752, 2.658, 20.433], [0.67, 2.87, 20.622], [3.69, 8.5, 20.563], [0.888, 4.764, 13.163], [4.587, 4.589, 17.331], [0.673, 9.302, 24.36], [7.674, 9.301, 24.358], [9.424, 10.452, 24.79], [9.736, 6.302, 15.763], [7.027, 4.492, 20.216], [7.291, 7.371, 19.882], [0.648, 7.53, 20.589], [9.367, 6.704, 21.211], [7.674, 0.272, 22.971], [4.159, 1.698, 20.591], [2.691, 4.125, 18.223], [9.422, 8.01, 24.728], [3.562, 7.927, 17.209], [6.075, 1.68, 21.184], [7.675, 4.055, 24.358], [4.333, 10.309, 20.297], [9.422, 5.204, 24.787], [0.987, 2.004, 18.842], [0.674, 4.054, 24.364], [2.263, 1.506, 21.2], [5.922, 2.764, 24.73], [4.007, 2.334, 18.738], [0.674, 0.27, 22.97], [0.675, 5.519, 22.971], [2.422, 2.764, 24.735], [9.425, 6.638, 23.258], [4.165, 8.049, 22.776], [9.925, 9.195, 20.351], [4.172, 5.523, 22.97], [5.176, 7.657, 16.309], [0.845, 4.468, 17.375], [9.428, 1.038, 17.648], [10.183, 9.115, 14.852], [7.307, 2.053, 18.588], [7.911, 9.464, 16.596], [7.665, 1.375, 15.609], [8.114, 10.02, 13.925], [0.71, 8.602, 17.371], [2.484, 2.67, 16.738], [4.881, 2.412, 15.535], [6.695, 8.105, 17.816], [2.41, 9.813, 14.352], [8.418, 5.07, 15.904], [9.438, 1.571, 21.104], [7.604, 0.704, 17.233], [6.748, 0.326, 12.457], [2.785, 7.964, 13.294], [7.236, 8.076, 13.42], [3.112, 9.906, 17.11], [0.479, 10.364, 18.764], [2.152, 4.121, 20.105], [4.966, 4.202, 15.645], [6.621, 4.951, 15.3], [4.625, 7.89, 18.966], [5.719, 0.355, 17.294], [0.961, 0.561, 16.409], [1.18, 9.449, 15.638]]}, "structure_after_r2SCAN": {"cell_angstrom": [10.5, 10.5, 30.0], "elements": "O O O O Si O O Si Si Si O O Si O O O O Si Si O O O O O Si Si O Si O O O O O Si Si Si O Si Si Si Si O O O O O O Si O O O O O O O O O O Si Si Si O O Si O O Si O O O Si O O O Hf O O Hf O O O Hf O O Hf O Hf Hf O O O O Hf Hf Hf O O O Hf Hf O O O O O O O Hf Hf Hf Hf O O Hf Hf O O O O Hf O O Hf Hf O Hf O Hf O O O Hf O O O O O O Hf O O O O O O O O O O Tb O O O Tb O W O W O Tb O O Tb O W O O O O W", "tags": "01001011111001110110111010011010100000000111001001101010000100000110111021211212122221222112111221122222221111111222111112112112121212122222121111111111111111111111111111", "positions_angstrom": [[6.782, 2.084, 7.448], [3.206, 5.821, 12.003], [2.41, 1.189, 8.245], [6.141, 0.869, 5.208], [10.373, 3.684, 13.558], [6.708, 7.78, 6.477], [4.87, 7.859, 11.94], [0.194, 9.49, 11.443], [10.215, 5.004, 9.71], [6.615, 7.511, 12.122], [2.611, 3.222, 11.913], [4.824, 8.987, 5.329], [7.979, 6.825, 6.895], [5.115, 2.364, 11.918], [4.738, 6.087, 9.859], [1.147, 5.009, 10.507], [10.348, 5.186, 8.13], [2.299, 0.329, 9.665], [8.701, 7.581, 9.854], [9.706, 1.882, 7.851], [1.037, 0.211, 10.677], [9.78, 8.664, 10.344], [9.267, 6.142, 10.332], [5.014, 4.557, 7.645], [6.408, 1.47, 11.429], [10.426, 5.354, 6.515], [1.465, 5.712, 6.063], [9.113, 2.468, 10.998], [2.357, 9.295, 9.128], [2.702, 5.34, 8.341], [9.495, 3.607, 9.951], [10.083, 3.88, 5.958], [10.037, 2.731, 12.31], [9.359, 0.531, 8.685], [7.016, 2.098, 5.835], [4.957, 0.007, 5.936], [5.346, 5.989, 5.387], [6.513, 0.741, 8.305], [1.21, 9.049, 7.969], [5.143, 7.518, 5.996], [9.977, 2.309, 6.304], [7.298, 7.809, 10.675], [9.715, 10.112, 12.515], [7.591, 2.588, 11.47], [9.336, 6.486, 6.019], [7.905, 10.429, 8.324], [3.424, 1.026, 10.569], [2.366, 6.455, 7.214], [0.948, 1.643, 5.969], [2.216, 7.804, 15.476], [6.13, 1.075, 9.845], [7.331, 5.355, 7.084], [1.285, 8.432, 12.034], [8.602, 1.874, 5.495], [4.004, 3.559, 9.824], [1.222, 7.476, 7.759], [6.362, 3.542, 5.435], [3.753, 7.246, 6.86], [2.174, 0.802, 6.649], [4.692, 6.266, 11.445], [5.979, 4.816, 6.365], [10.334, 9.829, 8.244], [5.356, 10.391, 7.534], [4.13, 4.898, 8.962], [1.809, 9.721, 6.621], [6.121, 5.884, 12.123], [3.79, 2.516, 11.046], [3.577, 0.885, 5.829], [9.249, 1.064, 10.206], [0.403, 2.813, 14.778], [1.958, 4.694, 11.851], [8.545, 7.534, 8.214], [7.944, 5.62, 22.8], [9.739, 4.121, 19.933], [2.692, 6.739, 23.097], [2.682, 7.019, 21.0], [7.934, 10.122, 18.895], [9.694, 1.487, 23.098], [2.098, 9.183, 19.688], [7.942, 8.146, 22.608], [9.18, 3.882, 16.679], [4.442, 4.155, 24.197], [4.434, 2.898, 22.614], [6.192, 8.111, 24.56], [2.692, 1.49, 23.098], [2.765, 6.478, 17.8], [6.194, 6.737, 23.092], [4.442, 9.404, 24.195], [2.695, 5.305, 24.627], [10.511, 6.904, 18.756], [9.081, 4.549, 14.125], [0.939, 8.145, 22.611], [8.143, 9.345, 20.639], [8.663, 5.851, 19.522], [0.58, 2.735, 16.73], [6.196, 5.303, 24.62], [0.94, 2.896, 22.616], [8.018, 6.156, 17.466], [3.962, 1.441, 16.805], [6.193, 1.488, 23.097], [9.693, 2.86, 24.568], [2.69, 8.112, 24.566], [6.192, 10.552, 24.623], [2.694, 10.554, 24.624], [4.442, 0.373, 22.804], [7.942, 2.895, 22.612], [3.932, 5.375, 14.644], [0.912, 6.798, 16.991], [7.999, 2.849, 20.289], [0.9, 3.052, 20.491], [3.87, 8.6, 20.317], [0.978, 4.83, 13.129], [4.803, 4.832, 17.293], [0.942, 9.401, 24.195], [7.943, 9.4, 24.193], [9.693, 10.55, 24.625], [9.876, 6.515, 15.66], [7.222, 4.671, 20.117], [7.551, 7.647, 19.85], [0.856, 7.691, 20.455], [9.702, 6.67, 21.084], [7.943, 0.371, 22.806], [4.417, 1.758, 20.397], [2.876, 4.42, 18.127], [9.692, 8.109, 24.563], [3.901, 7.975, 16.926], [6.355, 1.763, 21.006], [7.944, 4.154, 24.193], [4.667, 10.365, 20.183], [9.692, 5.303, 24.622], [1.084, 2.158, 18.737], [0.943, 4.152, 24.2], [2.539, 1.655, 21.034], [6.192, 2.863, 24.565], [4.072, 2.43, 18.587], [0.943, 0.369, 22.805], [0.945, 5.618, 22.806], [2.691, 2.862, 24.57], [9.695, 6.737, 23.093], [4.434, 8.148, 22.61], [10.049, 9.311, 20.474], [4.442, 5.622, 22.805], [5.548, 7.642, 16.115], [1.007, 4.735, 17.301], [9.679, 1.183, 17.21], [10.441, 9.839, 14.962], [7.673, 2.267, 18.435], [7.902, 9.721, 16.313], [7.746, 1.684, 15.41], [8.138, 10.068, 13.885], [0.889, 8.9, 17.261], [2.701, 3.111, 16.577], [4.933, 2.683, 15.374], [6.989, 8.221, 17.666], [2.605, 9.973, 14.163], [8.584, 5.246, 15.798], [9.673, 1.647, 20.912], [7.723, 0.972, 17.002], [6.691, 0.279, 12.432], [2.872, 8.017, 13.23], [7.319, 8.065, 13.404], [3.576, 9.911, 16.751], [0.323, 10.573, 18.755], [2.313, 4.337, 20.0], [5.068, 4.463, 15.574], [6.774, 5.052, 15.238], [4.865, 8.049, 18.726], [5.858, 0.817, 17.186], [1.703, 0.911, 16.499], [1.528, 9.796, 15.614]]}, "notes_on_the_results": {"known_limit": "Where our DFT code holds a lanthanide's 4f shell in the core, it uses pslibrary's PAW files with an added f projector. That projector was set by agreement with VASP, so a repeat in VASP isn't wholly independent. "}, "run_times": ["melt and quench of 2 cells with the learned potential PET-MAD, 64 runs (170 atoms): 2,822 to 5,839 s each on 4 vCPUs (AMD EPYC, Intel Xeon).", "r²SCAN relaxation in our DFT code, 128 runs (170 atoms): 163 to 1,241 s each on 16 vCPUs (AMD EPYC, Intel Xeon).", "HSE06 single point in our DFT code, 3 runs (170 atoms): 606 to 1,069 s each on 16 vCPUs (AMD EPYC, Intel Xeon)."]}